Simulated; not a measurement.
{"property": "XPS core-level shifts at a defect", "host": "orthorhombic Si₂N₂O", "formula": "Si2N2O", "space_group": "Cmc2_1", "defect": "P on a site of Si next to an interstitial H", "symbol": "P_Si–H_i(-2)", "charge": -2, "series": ["Core-level shifts of P in orthorhombic Si₂N₂O", "Core-level shifts of the host's atoms around a guest on a site of Si next to an interstitial H in orthorhombic Si₂N₂O"], "method": "Every value is calculated by DFT, and not measured, in the plane-wave PAW program VASP 6.6.1. The cell has 160 sites, on a lattice from r²SCAN in our DFT code, with one mean-value k-point, a cutoff of 410 eV and the PAW files H, N, O, P_GW and Si_GW. The start is the lowest state of this charge in an earlier search of many sites, shapes and spins, in r²SCAN and HSE06. Its relaxation is in the meta-GGA r²SCAN, as a closed shell. That state's bonds, charges and core levels are used to choose at most three atoms, within 5.5 Å of the defect. On that structure, r²SCAN, the screened hybrid HSE06 and the GGA PBEsol give each one's binding energy as the difference of two total energies (ΔSCF), without and with a whole core hole. Its electron leaves the cell, the valence electrons relax, and the atoms and the other core electrons are held. The hole has no spin, and there is no spin–orbit coupling. Such an energy holds a constant of the PAW file, so only its shift is given, from a reference in the same supercell. Our own code aligns each cell with the perfect one by its far atoms' core levels, and takes out the potential of a charged defect's images, as Kumagai and Oba's point charges (Phys. Rev. B 89, 195205) in the crystal's calculated static permittivity. Bader charges are from critic2, with the smooth valence density summed in the whole density's basins, so they can differ from all-electron ones. The warm-ups start from neutral atoms' density, which in a charged cell draws a harmless warning from VASP's mixer (BRMIX).", "definitions": "A positive shift is to a higher binding energy. It's that between two peaks of one sample, with one Fermi level, in the limit of few defects. A defect that moves the Fermi level also moves all the peaks together, which isn't counted. A charged defect's own potential is counted, with no screening by free carriers or by a nearby defect of the other sign. The initial-state part is from the Kohn–Sham core level in the ground state, and the screening part is the rest, which is negative where the electrons screen the hole better than at the reference. The final state is the one that an SCF with a closed shell reached, and there are no satellites, widths or intensities. Few atoms lie beside a dilute defect, so a shift doesn't show that its peak could be seen. A small v is a vacancy.", "lab_check": "This method missed its lab check, whose mark was a mean miss of 25%. On 36 shifts of a host's atom with one or two known bonds changed, r²SCAN's mean miss was 0.63 eV, or 56% of the measured shifts' mean size (59% in HSE06 and 52% in PBEsol). Of the 34 that were measured at 0.3 eV or more, it gave 33 the right sign and 1 almost no shift, but it gave the smaller shift of Si–H in silicon the wrong sign. All are lines of O, C, Si, Ge or As, so no metal's line was checked, and none was measured at a lone defect in a bulk crystal. They are of the same bond at a surface, at an interface or in a film, where its strain, screening and charge differ. Our shift was too large in 13 of the 14 where our defect was charged (mostly O–H), and too small in 15 of the 22 where it was neutral. On 6 shifts between two forms of a guest, mostly in heavily doped or implanted samples, r²SCAN's mean miss was 2.55 eV (89%), with every sign right. Most of that miss is from two shifts in SiO₂ between forms of opposite charge, which it made about 2.5 times too large.", "known_error": "In our tests in r²SCAN, a cell about twice as large moved 35 shifts at 16 charged defects by a mean 0.02 eV (1.5% of their mean size) and at most 0.08, and 12 shifts at 6 neutral ones by a mean 0.04 eV (6%) and at most 0.15, at a deep defect in silicon. A cutoff of 600 eV with harder PAW files for the light elements moved 20 shifts by a mean 0.01 eV (0.7%). Like atoms' core levels in the perfect cells differ by up to 0.04 eV, and mostly by under 0.01, so a shift of under 0.1 eV means little. Searching 61 defects again, with three times the random moves, found a lower state at 7 of their 183 stable charges (4%).", "notes": ["H has no core level.", "In our tests on a few gas molecules, the frozen core of this PAW file for P made P 2p shifts about 8% larger than all-electron ΔSCF's in PySCF."], "lines": [{"line": "P 2p", "atom": "P1", "which": "the defect's own P", "neighbours_in_r²SCAN": "2 N at 1.78 to 1.82 Å and 1 Si at 2.28 Å", "Bader_charge_in_r²SCAN_e": 0.66, "against": "the line of P_Si(+1) in the same crystal", "shift_eV": {"r²SCAN": -7.31, "HSE06": -7.37, "PBEsol": -6.85}, "agreement_between_methods": "The three methods agree on the sign. They span 0.52 eV, or 7% of their mean size.", "parts_in_r²SCAN_eV": {"initial_state": -6.92, "screening": -0.39}, "alignment_and_images_included_in_r²SCAN_eV": -1.58, "reference_sites_in_r²SCAN": [{"neighbours": "1 O at 1.56 Å and 3 N at 1.64 to 1.65 Å", "Bader_charge_e": 3.56}], "shift_in_r²SCAN_in_a_cell_of_320_sites_eV": -7.33}, {"line": "N 1s", "atom": "N3", "which": "an N that is bonded to H, and is on or near a site of its own, 1.1 Å from the nearest part of the defect", "neighbours_in_r²SCAN": "1 H at 1.08 Å and 2 Si at 1.68 to 1.69 Å", "Bader_charge_in_r²SCAN_e": -2.1, "against": "the line of N in the perfect crystal", "shift_eV": {"r²SCAN": -1.9, "HSE06": -1.92, "PBEsol": -1.88}, "agreement_between_methods": "The three methods agree on the sign. They span 0.04 eV, or 2% of their mean size.", "parts_in_r²SCAN_eV": {"initial_state": -1.94, "screening": 0.04}, "alignment_and_images_included_in_r²SCAN_eV": -1.04, "reference_sites_in_r²SCAN": [{"neighbours": "3 Si at 1.72 to 1.73 Å", "Bader_charge_e": -2.31}], "shift_in_r²SCAN_in_a_cell_of_320_sites_eV": -1.93}, {"line": "O 1s", "atom": "O4", "which": "the O whose bonds the defect changes most, or one of several such, which is on or near a site of its own, 1.6 Å from the nearest part of the defect", "neighbours_in_r²SCAN": "1 Si at 1.55 Å", "Bader_charge_in_r²SCAN_e": -1.53, "against": "the line of O in the perfect crystal", "shift_eV": {"r²SCAN": -4.52, "HSE06": -4.57, "PBEsol": -4.35}, "agreement_between_methods": "The three methods agree on the sign. They span 0.22 eV, or 5% of their mean size.", "parts_in_r²SCAN_eV": {"initial_state": -4.03, "screening": -0.49}, "alignment_and_images_included_in_r²SCAN_eV": -1.03, "reference_sites_in_r²SCAN": [{"neighbours": "2 Si at 1.63 Å", "Bader_charge_e": -1.64}], "shift_in_r²SCAN_in_a_cell_of_320_sites_eV": -4.53}], "structure_in_r²SCAN": {"shape": "One P lies between the sites, with 2 N at 1.78 to 1.82 Å and 1 Si at 2.28 Å. One H lies between the sites, with 1 N at 1.08 Å. A 4-fold site of Si is empty, 2.05 Å from the P and 1.12 Å from the H. Those two atoms are 2.92 Å apart.", "largest_force_eV_per_Å": 0.03, "triplet_above_the_closed_shell_at_this_structure_and_k_point_eV": 3.11, "nearest_and_most_shifted_atoms": {"columns": "atom, x, y and z (Å from the defect's middle), Bader charge (e), and initial-state shift (eV; N 1s, O 1s, P 2p and Si 2p) from its own site in the perfect crystal, or for one of the defect's own atoms from its reference", "rows": ["P1 1.444 0.217 0.750 +0.66 -6.92", "H2 -0.947 -0.195 -0.878 +0.58 –", "N3 -0.318 0.058 -1.713 -2.10 -1.94", "O4 -2.045 -0.456 0.297 -1.53 -4.03", "N5 0.630 -1.356 0.936 -2.21 -1.81", "N6 0.124 1.458 0.906 -2.19 -1.55", "Si7 0.934 -1.045 2.583 +3.08 -1.81", "Si8 -0.538 1.620 -2.304 +3.12 -1.41", "Si9 0.735 -1.119 -2.303 +3.13 -1.42", "O10 2.402 2.708 0.339 -1.65 -1.28", "Si11 0.796 2.776 0.100 +3.12 -1.42", "Si12 -3.538 -0.078 0.115 +3.09 -2.37", "O13 -2.094 2.046 -2.088 -1.64 -1.22", "Si14 -0.428 1.573 2.514 +3.12 -1.42", "N15 0.439 -2.649 -1.563 -2.31 -1.25", "O16 2.464 -1.044 3.229 -1.65 -1.55", "N17 0.414 -2.602 3.340 -2.30 -1.57"]}, "references": {"P_Si(+1)": "One P lies on a 4-fold site of Si, with 1 O at 1.56 Å and 3 N at 1.64 to 1.65 Å."}, "primitive_cell_Å": ["0.0000 0.0000 4.8559", "4.4423 2.7505 0.0000", "-4.4423 2.7505 0.0000"], "supercell_matrix": [[-2, 2, 1], [-2, -2, -1], [0, -2, 1]], "nearest_image_Å": 13.5}, "run_times": ["r²SCAN relaxation in VASP, with core levels and a triplet's single point, 2 runs (160 to 161 atoms): 929 to 976 s each on 16 vCPUs (AMD EPYC).", "r²SCAN relaxation of the perfect cell in VASP, with core levels (160 atoms): 292 s on 16 vCPUs (AMD EPYC).", "r²SCAN single point in VASP, and its Bader charges in critic2, 3 runs (160 to 161 atoms): 248 to 393 s each on 16 vCPUs (AMD EPYC).", "r²SCAN single points without a core hole and with each, in VASP, from a semilocal warm-up, 4 runs (160 to 161 atoms): 330 to 902 s each on 16 vCPUs (AMD EPYC).", "HSE06 single point without a core hole, in VASP, from a semilocal warm-up, 3 runs (160 to 161 atoms): 544 to 838 s each on 16 vCPUs (AMD EPYC, Intel Xeon).", "HSE06 single point with a core hole, in VASP, from a semilocal warm-up, 6 runs (160 to 161 atoms): 562 to 994 s each on 16 vCPUs (AMD EPYC, Intel Xeon).", "PBEsol single points without a core hole and with each, in VASP, from a semilocal warm-up, 4 runs (160 to 161 atoms): 149 to 375 s each on 16 vCPUs (AMD EPYC).", "PBEsol single point without a core hole, in VASP, from a semilocal warm-up (160 atoms): 70 s on 16 vCPUs (AMD EPYC).", "r²SCAN relaxation in VASP, with core levels and a triplet's single point, 2 runs (320 to 321 atoms): 3,148 to 5,003 s each on 32 vCPUs (AMD EPYC).", "r²SCAN relaxation of the perfect cell in VASP, with core levels (320 atoms): 800 s on 32 vCPUs (Intel Xeon).", "r²SCAN single points without a core hole and with each, in VASP, from a semilocal warm-up, 4 runs (320 to 321 atoms): 1,060 to 2,652 s each on 32 vCPUs (AMD EPYC, Intel Xeon)."]}